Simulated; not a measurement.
{"formula": "Ge7Si9", "space_group": "P1", "property": "refractive index and optical absorption", "method": {"name": "r²SCAN by independent particles, moved to HSE06's gap, without excitons, local fields, phonons or spin–orbit coupling", "program": "dft", "known_error": "In our tests on 54 crystals with direct gaps over 1.2 eV, it missed the refractive index measured below the gap by 3% on average, while Abbe numbers were about a quarter too high, and absorption near the edge was often only half the measured."}, "notes": ["The onsets share the error of HSE06's gap. In our tests on 150 semiconductors to which it gave 1 to 4 eV, HSE06 missed the measured gap by 0.3 eV on average, and was up to about 1 eV too narrow in ionic ones.", "Coordinates of k are in the reciprocal axes of the conventional cell."], "caution": "Some of these results are doubtful; see the notes after them.", "values": {"refractive_index_at_long_wavelengths": 3.5, "electronic_permittivity": 12.3, "refractive_index_at_589_nm": 4.1, "refractive_index_at_589_nm_by_polarisation": {"nearly perpendicular to the bc plane": 4.09, "at 26° from c": 4.1, "at 27° from b": 4.11}, "birefringence_at_long_wavelengths": 0.003, "birefringence_at_589_nm": 0.016, "abbe_number": null, "onset_of_direct_absorption_at_1_per_μm_eV": 2.18, "onset_above_band_gap_eV": 1.14, "onset_of_direct_absorption_at_10_per_μm_eV": 2.75, "direct_absorption_at_589_nm_per_μm": 0.78, "efficiency_of_an_ideal_solar_cell_0.5_μm_thick_by_direct_absorption_percent": 11.0}, "structure": {"cell": {"a": 6.78, "b": 7.827, "c": 13.557, "alpha": 90.01, "beta": 99.57, "gamma": 106.76}, "sites": [["Ge", "1a", 0, 0, 0], ["Ge", "1a", 0.0015, 0.2531, 0.2555], ["Ge", "1a", 0.1215, 0.5346, 0.8435], ["Ge", "1a", 0.1258, 0.2879, 0.0949], ["Ge", "1a", 0.4923, 0.8747, 0.1268], ["Ge", "1a", 0.4906, 0.127, 0.874], ["Ge", "1a", 0.4923, 0.8735, 0.6248], ["Ge", "1a", 0.4969, 0.6277, 0.3798], ["Ge", "1a", 0.6184, 0.1606, 0.2229], ["Ge", "1a", 0.6187, 0.9049, 0.9677], ["Ge", "1a", 0.6229, 0.412, 0.9706], ["Ge", "1a", 0.6242, 0.1624, 0.7174], ["Ge", "1a", 0.6278, 0.6572, 0.2218], ["Ge", "1a", 0.993, 0.5011, 0.5024], ["Si", "1a", 0.003, 0.7542, 0.253], ["Si", "1a", 0.1157, 0.0312, 0.8411], ["Si", "1a", 0.1154, 0.7848, 0.5952], ["Si", "1a", 0.1186, 0.7798, 0.0965], ["Si", "1a", 0.1218, 0.5375, 0.3464], ["Si", "1a", 0.1242, 0.0302, 0.3485], ["Si", "1a", 0.1238, 0.2815, 0.5957], ["Si", "1a", 0.494, 0.1265, 0.3802], ["Si", "1a", 0.494, 0.3795, 0.6253], ["Si", "1a", 0.4971, 0.6265, 0.873], ["Si", "1a", 0.4998, 0.3795, 0.127], ["Si", "1a", 0.6166, 0.4047, 0.4721], ["Si", "1a", 0.621, 0.6556, 0.7192], ["Si", "1a", 0.6255, 0.9124, 0.4704], ["Si", "1a", 0.9918, 0.7533, 0.7489], ["Si", "1a", 0.9965, 0.0027, 0.5023], ["Si", "1a", 0.9983, 0.5058, 0.0015], ["Si", "1a", 0.9989, 0.2509, 0.7496]], "relaxed_in": "r²SCAN", "starting_structure": "a calculated one from the Open Quantum Materials Database"}, "ground_state": {"method": "r²SCAN", "program": "dft", "energy_above_hull_meV_per_atom": 9, "magnetic_order": "none"}, "notes_on_the_results": {"notes": ["Every transition is moved up by 0.32 eV, which makes the least direct gap 1.18 eV, as in HSE06. The band gap in HSE06 is 1.05 eV, and without phonons nothing is absorbed between the two.", "The transition across r²SCAN's least direct gap, at a point near k = (0.06, −0.04, 0), is weak: its Kane energy 2|p|²/m is 0.02 eV, as a mean over polarisations. The first transition at that point whose mean Kane energy is 1 eV or more lies 1.57 eV higher.", "Direct absorption that is under 1 per μm, but can still matter in a thick piece, begins at the least direct gap of 1.18 eV.", "Some polarisation reaches 1 per μm at 2.10 eV, and at 2.30 eV all of them do, a spread of 0.20 eV. The first polarisation lies at 13° from b and the last at 26° from a, 89° apart.", "Up to 8 eV, the mean ε₂, smoothed by 0.1 eV, has a peak of 39 at 4.4 eV.", "Light of 589 nm lies above the direct gap, so the index there is the real part of a complex one, which we haven't tested and which can change fast with the wavelength. The mean index rises by 0.7214 from 656 to 486 nm, for an Abbe number of 4.3, which doesn't count, since the crystal absorbs at or near those wavelengths.", "Sunlight (AM1.5G) offers 45.9 mA/cm² above the band gap of 1.05 eV, of which a film 500 nm thick on a mirror, with no reflection at its front, absorbs 16.4 by direct transitions. With only the radiative loss of a perfect absorber with that gap, a film's efficiency would be 11.0%.", "Spin–orbit coupling, which is left out, narrows the band gap by 0.05 eV, and may move the onsets by as much.", "The remaining notes are on the crystal's structure and ground state.", "At its size, the gap in r²SCAN is typically 20 to 40% too narrow, by our tests, and can be under half the real one."]}, "run_times": {"this_property": ["HSE06 single point with band energies (32 atoms, 18 k-points, bands at 9 k-points): 66 s on 32 vCPUs (AMD EPYC).", "r²SCAN single point with independent-particle optics (32 atoms, 60 k-points, 30-point k-mesh for the optics, 262 bands, k·p interpolation between the k-points): 2.1 min on 16 vCPUs (AMD EPYC).", "r²SCAN single point with independent-particle optics (32 atoms, 60 k-points, 1 k-point for the optics, 45 empty bands): 60 s on 16 vCPUs (AMD EPYC).", "Together these used 84 vCPU-minutes."]}}